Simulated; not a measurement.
{"formula": "ScAlCO", "space_group": "R-3m", "property": "phonon spectrum", "method": {"name": "harmonic phonons by finite displacements in r²SCAN", "program": "The DFT code for the forces and phonopy 4.13 for the interpolation, with our own scripts for the force constants and sums", "known_error": "In our tests of r²SCAN on insulators without moments, the highest optical frequency at Γ, without any longitudinal shift, was typically 1.3% from the measured one (91 crystals) and the entropy at 298 K 1.2% (62), with nine in ten within about 6 and 4%, but one soft polar mode was 30% too low."}, "notes": ["The force constants are from frozen waves at 8 distinct wavevectors, on a superlattice that is at least 13 Å across.", "The LO–TO splitting is from Born charges and ε∞ found by perturbation theory with r²SCAN.", "The optical frequencies at Γ are without the shift of the longitudinal modes.", "The sums over the modes are given whether or not the crystal survives to each temperature, and leave out anharmonicity and thermal expansion.", "An instability between the calculated wavevectors could be missed, as could a weak one to a uniform strain.", "The Debye temperature is that of a Debye spectrum with the same mean frequency, and can lie far from the usual one, which rests on the sound waves.", "The dispersion's lines are in the reciprocal axes of the conventional cell, and run from Γ up to the wave that doubles the primitive cell. A point with * is interpolated, which is least sure for the lowest branches, and can make a real mode imaginary. At ζ = 0 the longitudinal modes have their shift for that direction.", "Wavevectors q are in the reciprocal axes of the conventional cell.", "The remaining notes are on the crystal's structure and ground state.", "A real form can lie above another if it is made at high pressure or temperature. DFT can also misrank two forms, as r²SCAN puts rutile above anatase, and hcp Co above bcc."], "values": {"has_imaginary_modes": false, "highest_frequency_cm-1": 786, "optical_frequencies_at_gamma_cm-1": [136, 136, 210, 210, 240, 240, 246, 337, 346, 346, 384, 417, 417, 574, 608, 608, 637, 638, 638, 662, 759], "highest_longitudinal_frequency_at_gamma_cm-1": 785, "frequencies_at_zone_boundary_cm-1": {"q = (0, 1/2, 1)": [83, 195, 202, 216, 280, 287, 302, 320, 347, 368, 384, 390, 410, 448, 480, 486, 526, 535, 615, 626, 628, 628, 716, 742], "q = (0, 0, 3/2)": [88, 88, 95, 95, 152, 161, 215, 215, 240, 240, 347, 347, 396, 417, 417, 449, 608, 608, 638, 638, 638, 646, 757, 761], "q = (1/2, 0, 1/2)": [89, 198, 198, 211, 286, 293, 297, 309, 350, 355, 384, 389, 421, 451, 461, 513, 516, 540, 615, 624, 628, 628, 715, 743]}, "dispersion_cm-1": {"(ζ, 0, 0)": {"ζ = 0": [0, 0, 0, 136, 136, 210, 210, 240, 247, 267, 337, 346, 384, 395, 417, 417, 574, 608, 637, 639, 639, 662, 759, 785], "ζ = 3/8*": [106, 190, 195, 200, 264, 280, 296, 310, 342, 360, 372, 396, 400, 416, 444, 506, 518, 561, 610, 614, 631, 660, 716, 754], "ζ = 3/4": [126, 155, 165, 182, 246, 260, 271, 283, 325, 340, 350, 361, 363, 403, 407, 464, 563, 591, 603, 614, 634, 698, 719, 771], "ζ = 9/8*": [95, 107, 136, 144, 177, 217, 223, 255, 260, 287, 338, 350, 365, 410, 414, 441, 574, 598, 611, 632, 637, 701, 741, 777], "ζ = 3/2": [83, 195, 202, 216, 280, 287, 302, 320, 347, 368, 384, 390, 410, 448, 480, 486, 526, 535, 615, 626, 628, 628, 716, 742]}, "(ζ, ζ, 0)": {"ζ = 0": [0, 0, 0, 136, 136, 210, 210, 240, 247, 267, 337, 346, 384, 395, 417, 417, 574, 608, 637, 639, 639, 662, 759, 785], "ζ = 1/6*": [126, 177, 189, 209, 238, 264, 282, 301, 342, 344, 360, 372, 377, 406, 411, 479, 533, 587, 602, 629, 644, 688, 712, 761], "ζ = 1/4": [77, 188, 245, 261, 267, 307, 315, 344, 345, 379, 380, 406, 407, 416, 442, 490, 500, 547, 606, 639, 656, 665, 707, 741], "ζ = 1/3*": [31, 191, 271, 271, 299, 319, 319, 347, 359, 379, 398, 402, 426, 427, 450, 472, 492, 536, 612, 612, 679, 679, 702, 741], "ζ = 1/2": [83, 195, 202, 216, 280, 287, 302, 320, 347, 368, 384, 390, 410, 448, 480, 486, 526, 535, 615, 626, 628, 628, 716, 742]}, "(0, 0, ζ)": {"ζ = 0": [0, 0, 0, 136, 136, 210, 210, 240, 240, 270, 337, 346, 346, 417, 417, 472, 608, 608, 637, 639, 639, 645, 759, 760], "ζ = 3/8*": [24, 24, 40, 133, 133, 211, 211, 240, 240, 256, 346, 346, 348, 417, 417, 470, 608, 608, 637, 639, 639, 645, 758, 760], "ζ = 3/4*": [48, 48, 80, 123, 123, 213, 213, 227, 240, 240, 346, 346, 369, 417, 417, 463, 608, 608, 637, 639, 639, 646, 758, 761], "ζ = 9/8*": [70, 70, 109, 109, 118, 193, 215, 215, 240, 240, 347, 347, 388, 417, 417, 454, 608, 608, 637, 639, 639, 646, 757, 761], "ζ = 3/2": [88, 88, 95, 95, 152, 161, 215, 215, 240, 240, 347, 347, 396, 417, 417, 449, 608, 608, 638, 638, 638, 646, 757, 761]}}, "density_of_states": {"bin_width_cm-1": 40, "percent_of_modes": [0, 1, 3, 3, 6, 5, 7, 8, 10, 8, 10, 4, 3, 4, 2, 11, 5, 5, 3, 1]}, "mean_frequency_cm-1": 420, "mean_frequency_by_element_cm-1": {"Sc": 257, "Al": 394, "C": 583, "O": 446}, "debye_temperature_of_the_mean_frequency_K": 806, "widest_gap_cm-1": 0, "zero_point_energy_meV_per_atom": 78.1, "vibrational_free_energy_meV_per_atom": {"50 K": 78, "100 K": 77, "200 K": 72, "298 K": 60, "600 K": -9, "1000 K": -155}, "vibrational_entropy_J_per_K_mol_atoms": {"50 K": 0.5, "100 K": 2.3, "200 K": 8.3, "298 K": 14.5, "600 K": 28.8, "1000 K": 40.8}, "isochoric_heat_capacity_J_per_K_mol_atoms": {"50 K": 1.2, "100 K": 4.9, "200 K": 12.9, "298 K": 17.7, "600 K": 22.7, "1000 K": 24.1}, "isochoric_specific_heat_at_298_K_J_per_g_K": 0.707, "mean_on_site_force_constant_N_per_m": {"Sc": 210, "Al": 280, "C": 257, "O": 207}, "rms_displacement_along_one_axis_at_298_K_Å": {"Sc": 0.076, "Al": 0.059, "C": 0.065, "O": 0.072}, "rms_displacement_along_one_axis_at_0_K_Å": {"Sc": 0.043, "Al": 0.043, "C": 0.053, "O": 0.053}, "rms_displacement_by_axis_at_298_K_Å": {"Sc": {"c": 0.103, "perpendicular to c": 0.058}, "Al": {"c": 0.055, "perpendicular to c": 0.061}, "C": {"c": 0.076, "perpendicular to c": 0.059}, "O": {"c": 0.06, "perpendicular to c": 0.077}}}, "structure": {"cell": {"a": 3.27, "c": 30.08}, "sites": [["Sc", "3a", 0, 0, 0], ["Sc", "3b", 0, 0, 0.5], ["Al", "6c", 0, 0, 0.2391], ["C", "6c", 0, 0, 0.1181], ["O", "6c", 0, 0, 0.3002]], "relaxed_in": "r²SCAN", "starting_structure": "a measured one from the Crystallography Open Database"}, "ground_state": {"method": "r²SCAN", "program": "dft", "energy_above_hull_meV_per_atom": 15, "magnetic_order": "none"}, "notes_on_the_results": {"notes": ["The zone's boundary is listed only where a wave doubles the cell. The softest mode there has 83% of its kinetic energy on Sc, and moves the atoms mostly along c. Sc moves furthest.", "The spectrum has no gap wider than 6 cm⁻¹.", "The remaining notes are on the crystal's structure and ground state.", "The crystal lies 15 meV per atom above another structure of this formula, one from the Materials Project in space group P6_3mc.", "At its size, the gap in r²SCAN is typically 20 to 40% too narrow, by our tests, and can be under half the real one."]}, "run_times": {"this_property": ["r²SCAN single point (8 atoms, 800 k-points): 14 s on 4 vCPUs (AMD EPYC).", "r²SCAN single point, 61 runs: from 12 s (8 atoms, 800 k-points) to 78 s (32 atoms, 200 k-points) on 16 vCPUs (AMD EPYC), summing to 40 min.", "r²SCAN DFPT permittivity and Born charges with their ground state (8 atoms, 256 k-points, 968-point k-mesh for the density and further k-points of its own for the field's response): 20 s on 16 vCPUs (AMD EPYC).", "phonopy, phonon spectrum and thermal properties from given force constants (8 atoms): 3 s on 4 vCPUs (AMD EPYC).", "phonopy, phonon density of states from given force constants (8 atoms): 2 s on 4 vCPUs (AMD EPYC).", "phonopy, phonon dispersion from given force constants (8 atoms): 2 s on 4 vCPUs (AMD EPYC).", "Together these used 11 vCPU-hours."]}}